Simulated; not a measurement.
{"formula": "C6H11Cl2N3O10", "space_group": "P-1", "property": "spin–orbit splittings at the band edges", "method": {"name": "r²SCAN with spin–orbit coupling", "program": "dft", "known_error": "In our tests on 11 semiconductors with no atom heavier than tellurium, r²SCAN's split-off energies were typically 5% under the measured ones (in Carrier and Wei, arXiv:cond-mat/0403409), while its gaps are usually too narrow, and its spin splittings have had only one test against measurement (Sakano et al., arXiv:1205.3005)."}, "notes": ["The bands, and so the gap, were made self-consistent with spin–orbit coupling, with no atom moved.", "The crystal has an inversion, which with time reversal keeps every level twofold, so no band's spins are split.", "Coordinates of k are in the reciprocal axes of the conventional cell.", "The remaining notes are on the crystal's structure and ground state.", "In a crystal of molecules, the gap in r²SCAN+rVV10 was typically 35 to 45% narrower than by G₀W₀ in our tests."], "structure": {"cell": {"a": 7.251, "b": 8.244, "c": 10.907, "alpha": 81.34, "beta": 89.41, "gamma": 74.74}, "sites": [["C", "2i", 0.0458, 0.2158, 0.4859], ["C", "2i", 0.0911, 0.6761, 0.4533], ["C", "2i", 0.1297, 0.2983, 0.7105], ["C", "2i", 0.142, 0.3603, 0.8314], ["C", "2i", 0.2264, 0.1466, 0.5411], ["C", "2i", 0.27, 0.1886, 0.6545], ["H", "2i", 0.0096, 0.1871, 0.3972], ["H", "2i", 0.1494, 0.5661, 0.2959], ["H", "2i", 0.2372, 0.62, 0.487], ["H", "2i", 0.2078, 0.7618, 0.0164], ["H", "2i", 0.2173, 0.7281, 0.88], ["H", "2i", 0.2366, 0.3056, 0.0783], ["H", "2i", 0.2836, 0.4839, -0.0017], ["H", "2i", 0.3338, 0.0606, 0.495], ["H", "2i", 0.4121, 0.1366, 0.696], ["H", "2i", 0.4153, 0.1914, 0.8822], ["H", "2i", 0.4654, 0.3096, 0.0409], ["O", "2i", 0.0085, 0.468, 0.8641], ["O", "2i", 0.0847, 0.8905, 0.1284], ["O", "2i", 0.0891, 0.1661, 0.1628], ["O", "2i", 0.252, 0.9244, 0.3042], ["O", "2i", 0.2859, 0.6934, 0.9596], ["O", "2i", 0.2847, 0.6436, 0.7086], ["O", "2i", 0.3696, 0.9799, 0.1024], ["O", "2i", 0.3952, 0.4988, 0.2268], ["O", "2i", 0.4667, 0.3637, 0.4348], ["O", "2i", 0.5094, 0.802, 0.7273], ["N", "2i", 0.0449, 0.6384, 0.345], ["N", "2i", 0.3055, 0.2914, 0.8988], ["N", "2i", 0.3218, 0.3501, 0.0121], ["Cl", "2i", 0.1989, 0.9895, 0.1759], ["Cl", "2i", 0.4828, 0.6471, 0.6926]], "relaxed_in": "r²SCAN+rVV10", "starting_structure": "a measured one from the Crystallography Open Database"}, "values": {"r²SCAN_gap_without_the_coupling_eV": 3.52, "r²SCAN_gap_with_the_coupling_eV": 3.52, "valence_top_at": "zone-boundary point k = (0.5, 0.5, 0.5)", "conduction_bottom_at": "near k = (0.08, 0, −0.33)", "valence_spin_splitting_meV": 0, "valence_spin_splitting_coefficient_α_eV_Å": 0, "conduction_spin_splitting_meV": 0, "conduction_spin_splitting_coefficient_α_eV_Å": 0}, "ground_state": {"method": "r²SCAN+rVV10", "program": "dft", "energy_above_hull_meV_per_atom": 677, "magnetic_order": "none"}, "notes_on_the_results": {"notes": ["Without the coupling, neither edge is a threefold level that lies clear of the other bands, so no split-off energy is given."]}, "run_times": {"this_property": ["r²SCAN single point, 2 runs (64 atoms): 18 s (18 k-points) and 30 s (64 k-points) on 16 vCPUs (Intel Xeon).", "r²SCAN single point with band energies, 2 runs (64 atoms, 18 k-points): 46 s (bands at 94 k-points) and 63 s (bands at 60 k-points) on 16 vCPUs (Intel Xeon).", "r²SCAN+SOC single point with band energies (64 atoms, 18 k-points, with a search for the band edges over many further k-points): 42 s on 16 vCPUs (Intel Xeon).", "Together these used 53 vCPU-minutes."]}}